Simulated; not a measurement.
{"formula": "Rb2Hg2SnTe4", "space_group": "C2/m", "property": "point defect", "of": {"defect": "Rb vacancy"}, "method": {"name": "HSE06 supercell at one k-point, with the atoms held where r²SCAN+rVV10 left them after a search in PBEsol, and corrected for its size", "program": "VASP 6.6.1, with our DFT code for the band gap and the permittivities, and pydefect 0.10.1 for the correction"}, "notes": ["Charges from +1 to −1 were calculated, in a supercell of 54 atoms whose images lie 12.1 Å apart. There, at one mean-value k-point, away from Γ, VASP relaxed five defect structures with PBEsol, and then, with r²SCAN+rVV10, the best at each charge that the defect held. A relaxation stops, often at its first step in the second functional, once it is predicted to gain under 4 meV more in the first or 8 meV in the second, and that gain is counted. One that runs out of steps may have up to 50 meV left. The size correction (after Kumagai and Oba) uses a static permittivity of 11 to 76 by axis."], "caution": "Some of these results are doubtful; see the notes after them.", "values": {"host_band_gap_eV": 0.75, "stable_charges": [0, -1], "further_charges_may_be_stable": true, "transition_levels": [{"charges": "0/-1", "above_valence_band_eV": null, "below_conduction_band_eV": null}]}, "structure": {"cell": {"a": 17.044, "b": 4.646, "c": 8.559, "beta": 109.46}, "sites": [["Rb", "4i", 0.1297, 0, 0.5712], ["Hg", "4i", 0.334, 0, 0.0225], ["Sn", "2a", 0, 0, 0], ["Te", "4i", 0.2006, 0, 0.1894], ["Te", "4i", 0.4922, 0, 0.2533]], "relaxed_in": "r²SCAN+rVV10", "starting_structure": "a calculated one from the Alexandria database"}, "ground_state": {"method": "r²SCAN+rVV10", "program": "our DFT code", "energy_above_hull_meV_per_atom": 28, "magnetic_order": "none"}, "notes_on_the_results": {"notes": ["VASP then ran HSE06 on two of the defect's structures and on the perfect cell, with the atoms held. Those are the states that were stable in r²SCAN or might become so, and the hybrid hasn't tested any other charge. The valence-band top is the perfect cell's highest level, moved by r²SCAN's step from its k-point to the true top, and the gap of 0.7 eV is HSE06's by our DFT code. These values leave out spin–orbit coupling, which hardly changes the ground state's gap.", "As the Fermi level rises through the gap, the defect's charge goes from 0 to −1. (0/−1) isn't settled: at a charge of 0, the search for a trapped hole found only one that has at most a quarter of its orbital on any one atom, and whose depth this method can't give. It isn't known whether the defect can turn positive.", "Counting from the valence-band top, the study from r²SCAN+rVV10's energies, in the same gap, has (0/−1) not settled.", "At a charge of −1, its 7 nearest Te (at first 3.74 to 3.84 Å away) move by under 0.05 Å on average, its 3 nearest Hg (at first 4.05 to 4.25 Å away) move about 0.05 Å inwards, and its nearest Rb (at first 4.18 Å away) moves about 0.2 Å inwards.", "In HSE06 some of the charge is in a band at a charge of 0, so that state is left out.", "These further numbers aren't settled. A state at a charge of 0 isn't counted, since some of the charge is in a band. If it is counted, then by HSE06's own states, at 0 and −1, (0/−1) lies 0.04 eV inside the valence band. The energy of a hole in a wide orbital depends on the cell. At its one k-point, the perfect crystal's highest filled level lies 0.23 eV below the valence-band top, and the hole gains up to 0.07 eV by exchange with itself.", "The remaining notes are on the crystal's structure and ground state.", "In r²SCAN+rVV10, a gap as narrow as this crystal's is often half the real one, or less."], "on_the_method": {"known_error": "This sort of defect wasn't checked systematically, but donors' levels deeper than 0.1 eV were 0.3 eV from measured ones on average, and anion vacancies' 0.5 eV."}}, "run_times": {"this_property": ["Our DFT code, r²SCAN single point, 2 runs (9 atoms): 14 s (36 k-points) and 34 s (135 k-points) on 4 vCPUs (Intel Xeon).", "Our DFT code, r²SCAN single point with band energies, 2 runs (9 atoms, 80 k-points): 13 s (bands at 63 k-points) and 17 s (bands at 142 k-points) on 16 vCPUs (Intel Xeon).", "Our DFT code, r²SCAN single point with band energies, 2 runs (9 atoms, 80 k-points): 36 s (bands at 4 k-points) and 46 s (bands at 30 k-points) on 4 vCPUs (Intel Xeon).", "Our DFT code, HSE06 single point with band energies (9 atoms, 72 k-points, bands at 7 k-points): 3.4 min on 32 vCPUs (Intel Xeon).", "Our DFT code, r²SCAN DFPT Γ-point phonons, permittivity and Born charges with their ground state (9 atoms, 80 k-points, 640-point k-mesh for the density and further k-points of its own for the field's response): 5.3 min on 16 vCPUs (Intel Xeon).", "Our DFT code, r²SCAN DFPT Γ-point phonons with their ground state (9 atoms, 288 k-points): 3.2 min on 16 vCPUs (Intel Xeon).", "pydefect, finite-size charge corrections, 8 runs: 3 to 4 s each on 4 vCPUs (AMD EPYC), summing to 26 s.", "Its runs, timed or not, include those on the perfect crystal, and the semilocal search for the defect's structures."]}}